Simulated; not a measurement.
{"step": "SiH2OC(CH3)(CHC(CH3)(O))* → acac* + SiH2*", "abbreviations": {"acac": "acetylacetonate, C5H7O2"}, "face": "Rh(211)", "about": "Part of a network of reactions for the thermal atomic layer deposition of Rh on itself. The slab was cut from the crystal at rev-vdW-DF2's lattice (a = 3.811 Å), and is 8.4 Å thick, with its lowest 50% of atoms held. It has (111) terraces three atoms wide, between (100) steps. In rev-vdW-DF2's tests of this slab with Cl, CO and an adatom, a finer k-mesh than the energies' moved an energy of adsorption by up to 0.02 eV (1.3%), a wider cell (where the site was the same) by 0.006 eV (0.4%), and more held layers by 0.03 eV (1.7%), where the percentages are of those energies' mean size. The clean slab has no moment in rev-vdW-DF2, but r²SCAN+rVV10 has a magnetic state that is 2 meV an atom lower, which isn't used.", "method": "Plane-wave PAW DFT in our DFT code. rev-vdW-DF2 made the structures and vibrations, from starts that learned potentials proposed, and r²SCAN+rVV10, optB88-vdW and RPBE are single points on those structures. optB88-vdW is close kin to rev-vdW-DF2, so their agreement shows little, and RPBE has no dispersion, so it binds large fragments too weakly. A star marks what is adsorbed. Each fragment is alone in its cell on a clean face, where a film that grows is crowded and rough. Energies are electronic, with no zero-point energy unless they say so. The slab is Rh72, with its lowest 36 atoms held, in a cell of 1.07 nm² by 25 Å, with a dipole correction. Its k-mesh is 2×2 shifted for structures and 3×3 for energies, which are extrapolated from a Gaussian smearing of 0.2 eV. Each energy had a search for lower electronic states. rev-vdW-DF2's also tested for a magnet, and the other methods have spin only where it found one. Wavenumbers are with the slab held still, so by the reduced mass the stretch of a bond to one of its atoms is too low, by up to about half where that atom is much the lighter. Reactants and products are each at their lowest found, and apart, from runs that aren't among those timed here. Atoms count as bonded within 1.22 times the sum of their covalent radii plus 0.1 Å, and hollows of different stacking aren't told apart.", "search": "The learned potential PET-MAD began 18 scans and 40 guesses with the bonds half made, and refined the lowest, which it also tried at 24 other places. Another learned potential climbed from 32 copies of the lowest tops. DFT tried 2 of the lowest paths, and a lower one may exist. Moves between sites and conformers are taken to be faster than the step. One calculator jumped between all these structures, which is the likely cause of any warning on its trajectory's energy.", "known_errors": ["Against 15 barriers of small molecules on Ru, Rh, Ir and NiAl, derived from measurements (three are those of functionals that match molecular beams, one of them RPBE), the mean absolute error was 0.41 eV (46% of the mean size) in rev-vdW-DF2, 0.50 (55%) in r²SCAN+rVV10, 0.35 (39%) in optB88-vdW and 0.16 (18%) in RPBE. On average rev-vdW-DF2 put the 7 from the gas 0.56 eV (77%) too low, the 5 splittings on the surface 0.29 eV (31%) too low and the 3 recombinations 0.28 eV (22%) too high. In rev-vdW-DF2, 29 differences between them of over 0.2 eV (0.87 on average) were 58% off, and 86% had the right sign. So rev-vdW-DF2 missed our pass mark (0.2 eV and 25%, with differences under 50% off and 85% right in sign). RPBE met it. Trends between faces are barely tested. No measured case had a halogen, a precursor or a large ligand, or was on Mo or a silicide.", "A random 162 steps were searched again on PET-MAD alone, about three times as hard and from another seed. In rev-vdW-DF2 its top was over 0.1 eV lower (about 14% of a typical barrier) in 24, and that much higher in 11. Only 10 of the lower ones were converged saddles that lead to the products, and those were at most 0.5 eV lower.", "As a test of the program alone, VASP made r²SCAN+rVV10 single points on the same structures for 1099 steps of smaller fragments without spin. Its barriers differed from our DFT code's by a mean 0.004 eV (0.6% of their mean size), and by at most 0.03."], "outcome": "The top is a saddle that was converged on DFT's forces, with a negative curvature along its mode. DFT relaxations from its two sides gave the structures before and after it. Those could stop at 0.05 eV/Å, so either may be a shelf and no true minimum.", "top_above_the_reactants_eV": {"rev-vdW-DF2": 0.83, "r²SCAN+rVV10": 0.97, "optB88-vdW": 0.75, "RPBE": 0.59, "range": "0.38 eV, 48% of their mean size (0.22 eV without RPBE)"}, "reaction_energy_eV": {"rev-vdW-DF2": 0.04, "r²SCAN+rVV10": 0.08, "optB88-vdW": 0.02, "RPBE": -0.19, "range": "0.27 eV, of values near zero (0.06 eV without RPBE)", "signs": "differ, but only by RPBE's"}, "rates": {"about": "By transition-state theory, at kT/h over the highest in free energy of the top and the two sides, with no tunnelling, diffusion or count of equivalent paths. Where two fragments meet, a constant is per site, and is to be multiplied by both coverages. The adsorbate's atoms vibrate harmonically on a rigid slab, with imaginary modes and those under 50 cm⁻¹ raised to that, which understates the entropy of what is loosely bound.", "°C": [200, 300, 400], "forward": {"rev-vdW-DF2_zero_point_change_to_the_top_eV": -0.02, "rev-vdW-DF2_prefactor_over_the_top_at_300_°C_per_s": "7.2e+13", "log10_rate_constant_per_s": {"rev-vdW-DF2": [5.1, 6.7, 7.8], "r²SCAN+rVV10": [3.6, 5.5, 6.8], "optB88-vdW": [6.0, 7.4, 8.4], "RPBE": [7.7, 8.9, 9.7], "range": [4.1, 3.4, 2.9], "range_without_RPBE": [2.4, 1.9, 1.6]}}, "backward": {"rev-vdW-DF2_zero_point_change_to_the_top_eV": -0.03, "rev-vdW-DF2_prefactor_over_the_top_at_300_°C_per_s": "9.6e+12", "log10_rate_constant_per_s": {"rev-vdW-DF2": [4.8, 6.3, 7.3], "r²SCAN+rVV10": [3.7, 5.3, 6.5], "optB88-vdW": [5.4, 6.7, 7.7], "RPBE": [4.9, 6.4, 7.4], "range": [1.7, 1.4, 1.2], "range_without_RPBE": [1.7, 1.4, 1.2]}}}, "in_rev-vdW-DF2": {"apart": {"SiH2OC(CH3)(CHC(CH3)(O))*": "C to 1 Rh (×3); O to 1 Rh; Si to 4 Rh; H to 1 Rh (×2)", "acac*": "O to 1 Rh (×2); C to 1 Rh (×2)", "SiH2*": "Si to 4 Rh; H to 1 Rh (×2)"}, "along_the_path": {"before": {"eV_against_the_top_on_the_structures_mesh": -0.57, "parting_O14–Si15_Å": 1.74, "bonded": "C to 1 Rh (×2); O to 1 Rh; Si to 4 Rh; H to 1 Rh (×2)"}, "top": {"eV_against_the_top_on_the_structures_mesh": 0.0, "parting_O14–Si15_Å": 2.86, "bonded": "C to 1 Rh (×2); O to 1 Rh; Si to 4 Rh; H to 1 Rh (×2)"}, "after": {"eV_against_the_top_on_the_structures_mesh": -0.08, "parting_O14–Si15_Å": 3.19, "bonded": "C to 1 Rh (×2); O to 1 Rh (×2); Si to 4 Rh; H to 1 Rh (×2)"}}, "at_the_top": {"bonds_to_the_slab_Å": {"C5–Rh(s)": [2.37], "O6–Rh(s)": [2.05], "C7–Rh(s)": [2.17], "Si15–Rh(s)": [2.29, 2.36, 2.43, 2.82], "H16–Rh(s)": [1.78], "H17–Rh(s)": [1.68]}, "own_bonds_Å": {"C1–C5": 1.5, "C5–O6": 1.3, "C5–C7": 1.45, "C7–C9": 1.46, "C9–C10": 1.51, "C9–O14": 1.25, "Si15–H16": 1.69, "Si15–H17": 1.8}, "bader_charge_e": 0.13, "bader_charges_e": {"C1": 0.01, "C5": 0.67, "O6": -1.03, "C7": -0.14, "C9": 0.88, "C10": -0.0, "O14": -1.1, "Si15": 1.31}, "work_function_eV": {"clean": 5.15, "with_it": 4.52}, "d_band_centre_of_the_bonded_atoms_when_clean_eV": -1.73, "largest_move_of_a_slab_atom_Å": 0.18, "wavenumbers_cm-1": "51i 49 63 84 89 127 137 148 171 205 216 241 292 312 368 375 399 433 471 527 585 615 628 816 821 870 894 953 980 986 992 1142 1199 1206 1307 1327 1332 1387 1399 1407 1411 1416 1538 1570 2897 2940 2958 2998 3024 3047 3051", "structure_Å": "C1 0.00 0.00 2.30; H2 0.31 0.77 1.57; H3 -0.07 0.49 3.29; H4 0.76 -0.79 2.34; C5 -1.36 -0.54 1.94; O6 -2.27 0.35 1.65; C7 -1.67 -1.92 2.23; H8 -0.87 -2.51 2.69; C9 -3.03 -2.35 2.55; C10 -3.17 -3.64 3.31; H11 -4.23 -3.91 3.41; H12 -2.72 -3.54 4.32; H13 -2.63 -4.44 2.79; O14 -4.05 -1.69 2.23; Si15 -5.84 -3.24 0.63; H16 -6.94 -4.30 1.36; H17 -6.52 -1.61 0.97; Rh(s) -1.43 -2.00 0.07; Rh(s) -3.52 -0.24 0.14; Rh(s) -6.37 -3.73 -1.53; Rh(s) -3.89 -2.89 -0.65; Rh(s) -6.03 -1.14 -0.57; Rh(s) -7.67 -5.32 0.09"}}, "run_times": ["a search for a fragment's poses with the learned potential PET-MAD (89 atoms): 806 s on 16 vCPUs (AMD EPYC).", "a search for a step's saddles with the learned potential PET-MAD (89 atoms): 2,180 s on 16 vCPUs (Intel Xeon).", "rev-vdW-DF2 search for a saddle and its ends in our DFT code, with the learned potential PET-MAD choosing the steps, 2 runs (89 atoms): 245 to 913 s each on 16 vCPUs (AMD EPYC, Intel Xeon).", "rev-vdW-DF2 relaxation of a slab in our DFT code (72 atoms): 34 s on 16 vCPUs (AMD EPYC).", "rev-vdW-DF2 single point on a slab in our DFT code, with a search for lower electronic states, 3 runs (72 to 89 atoms): 25 to 792 s each on 16 vCPUs (AMD EPYC, Intel Xeon).", "r²SCAN+rVV10 single point on a slab in our DFT code, with a search for lower electronic states, 2 runs (72 to 89 atoms): 122 to 785 s each on 16 vCPUs (AMD EPYC, Intel Xeon).", "optB88-vdW single point on a slab in our DFT code, with a search for lower electronic states, 2 runs (72 to 89 atoms): 38 to 146 s each on 16 vCPUs (AMD EPYC, Intel Xeon).", "RPBE single point on a slab in our DFT code, with a search for lower electronic states, 2 runs (72 to 89 atoms): 29 to 43 s each on 16 vCPUs (AMD EPYC).", "searches for saddles and their ends with a learned potential, and not DFT (89 atoms): 36 s on one shared H100.", "rev-vdW-DF2 force constants of an adsorbate by finite differences in our DFT code, 3 runs (89 atoms): 1,038 to 2,346 s each on 16 vCPUs (Intel Xeon)."]}